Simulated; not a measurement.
{"formula": "NbON", "space_group": "P2_1/c", "property": "point defect", "of": {"defect": "interstitial H"}, "method": {"name": "HSE06 supercell at one k-point, with the atoms held where r²SCAN left them after a search in PBEsol, and corrected for its size", "program": "VASP 6.6.1, with our DFT code for the band gap and the permittivities, and pydefect 0.10.1 for the correction", "known_error": "Hydrogen's levels were 0.09 eV from measured ones on average in eight semiconductors."}, "notes": ["Charges from +1 to −1 were calculated, in a supercell of 96 atoms whose images lie 10.4 Å apart. There, at one mean-value k-point, away from Γ, VASP relaxed eleven defect structures with PBEsol, and then, with r²SCAN, the best at each charge that the defect held. A relaxation stops, often at its first step in the second functional, once it is predicted to gain under 4 meV more in the first or 8 meV in the second, and that gain is counted. One that runs out of steps may have up to 50 meV left. The size correction (after Kumagai and Oba) uses a static permittivity of 22 to 40 by axis.", "Only its likeliest places were calculated, so a lower one may have been missed. Only the nearest neighbours are listed, so longer bonds may be left out.", "A shallow level's depth isn't the hybrid's own, since the model takes its mass and permittivity from the study in r²SCAN. In such a compound of Nb, HSE06's gap may be too wide as well as too narrow, and the levels' depths err with it.", "The remaining notes are on the crystal's structure and ground state.", "The gap in r²SCAN is typically 20 to 30% too narrow, by our tests."], "caution": "Some of these results are doubtful; see the notes after them.", "structure": {"cell": {"a": 4.982, "b": 5.04, "c": 5.197, "beta": 99.72}, "sites": [["Nb", "4e", 0.2074, 0.0483, 0.2804], ["O", "4e", 0.4394, 0.1782, 0.6503], ["N", "4e", 0.0547, 0.7451, 0.5253]], "relaxed_in": "r²SCAN", "starting_structure": "a measured one from the Crystallography Open Database"}, "values": {"host_band_gap_eV": 2.76, "stable_charges": [1, 0], "transition_levels": [{"charges": "+1/0", "above_valence_band_eV": 2.74, "below_conduction_band_eV": 0.02, "kind": "shallow donor"}]}, "ground_state": {"method": "r²SCAN", "program": "our DFT code", "energy_above_hull_meV_per_atom": 0, "magnetic_order": "none"}, "notes_on_the_results": {"notes": ["VASP then ran HSE06 on three of the defect's structures and on the perfect cell, with the atoms held. Those are the states that were stable in r²SCAN or might become so, and the hybrid hasn't tested any other charge. The valence-band top is the perfect cell's highest level, moved by r²SCAN's step from its k-point to the true top, and the gap of 2.8 eV is HSE06's by our DFT code.", "As the Fermi level rises through the gap, the defect's charge goes from +1 to 0. (+1/0) is shallow: no deeper state of its electron was found, and a hydrogen-like model with a calculated band mass of 1.1 free-electron masses binds it by roughly 0.019 eV. No negative state was found to be stable in the gap (though the crossing (+1/−1) lies only 0.04 eV inside the conduction band).", "Counting from the valence-band top, the study from r²SCAN's energies, in the same gap, has (+1/0) shallow, about 0.019 eV from the conduction-band bottom by a hydrogen-like model; (0/−1) at 2.76 eV.", "At a charge of +1, it has 1 O at 0.99 Å.", "In HSE06 some of the charge is in a band at a charge of 0, so that state is left out.", "These further numbers aren't settled. A state at a charge of 0 isn't counted, since some of the charge is in a band. If it is counted, then by HSE06's own states, at +1, 0 and −1, (+1/0) lies 0.13 eV below the conduction-band bottom. The energy of so spread an electron depends on the cell. At its one k-point, the perfect crystal's lowest empty level lies 0.03 eV above the conduction-band bottom, and the electron gains up to 0.13 eV by exchange with itself."]}, "run_times": {"this_property": ["Our DFT code, r²SCAN single point (12 atoms, 80 k-points): 10 s on 4 vCPUs (Intel Xeon Platinum 8488C).", "Our DFT code, HSE06 single point with band energies (12 atoms, 80 k-points, bands at 5 k-points): 65 s on 16 vCPUs (AMD EPYC).", "Our DFT code, r²SCAN single point with band energies (12 atoms, 160 k-points, bands at 4 k-points): 11 s on 4 vCPUs (AMD EPYC).", "Our DFT code, r²SCAN DFPT Γ-point phonons, permittivity and Born charges with their ground state (12 atoms, 120 k-points, further k-points of its own for the field's response): 26 s on 16 vCPUs (AMD EPYC).", "pydefect, finite-size charge corrections, 16 runs: 2 to 3 s each on 4 vCPUs, summing to 40 s.", "Its runs, timed or not, include those on the perfect crystal, and the semilocal search for the defect's structures."]}}